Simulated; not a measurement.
{"formula": "La3SbPO", "space_group": "P2_1/m", "property": "plasma frequency and Fermi velocity", "method": {"name": "r²SCAN+rVV10", "program": "The DFT code and BoltzTraP2 26.3.1", "known_error": "In our tests on 28 metals, its plasma frequencies missed the measured ones by 13% in the median and were mostly too high, most of all in the magnets Fe and FeSn, at 1.7 and 2.6 times the measured."}, "notes": ["BoltzTraP2 interpolated the bands from 174 irreducible k-points. The sums over the Fermi surface are at 300 K, without spin–orbit coupling. The plasma frequency is Drude's, unscreened. All electrons are taken to have one mean free path λ, which isn't calculated. Correlations that make electrons heavier are left out."], "structure": {"cell": {"a": 8.975, "b": 4.281, "c": 9.293, "beta": 102.05}, "sites": [["La", "2e", 0.0726, 0.25, 0.3349], ["La", "2e", 0.3278, 0.25, 0.9798], ["La", "2e", 0.6129, 0.25, 0.352], ["Sb", "2e", 0.6738, 0.25, 0.725], ["P", "2e", 0.1566, 0.25, 0.6571], ["O", "2e", 0.5869, 0.25, 0.0912]], "relaxed_in": "r²SCAN+rVV10", "starting_structure": "a calculated one from the Alexandria database"}, "values": {"plasma_frequency_eV": 2.13, "rms_fermi_velocity_1e5_m_per_s": 3.46, "resistivity_times_mean_free_path_1e-16_ohm_m2": 39.8, "lowest_plasma_frequency_eV": 1.7, "highest_plasma_frequency_eV": 2.41, "resistivity_times_mean_free_path_along_best_axis_1e-16_ohm_m2": 31.3, "resistivity_times_mean_free_path_along_worst_axis_1e-16_ohm_m2": 56.1}, "ground_state": {"method": "r²SCAN+rVV10", "program": "dft", "energy_above_hull_meV_per_atom": 45, "magnetic_order": "none"}, "notes_on_the_results": {"notes": ["The plasma frequency is 2.41 eV at 4° from the normal to the bc plane, 2.21 along b and 1.70 at 4° from c, with a root mean square of 2.13. On their own k-mesh, these sums have 0.42 states per eV and atom at the Fermi level.", "The resistivity times λ is 31.3 × 10⁻¹⁶ Ω m² at 9° from the normal to the bc plane, 39.0 along b and 56.1 at 9° from c, with a harmonic mean of 39.8."]}, "run_times": {"this_property": ["r²SCAN+rVV10 single point with band energies, 3 runs (12 atoms, 144 k-points): from 17 s (bands at 64 k-points) to 26 s (bands at 320 k-points) on 16 vCPUs (AMD EPYC), summing to 60 s.", "BoltzTraP2, band interpolation and Boltzmann transport, 2 runs (12 atoms, 4 bands): 2 s (64 irreducible k-points) and 3 s (174 irreducible k-points) on 4 vCPUs (AMD EPYC).", "Together these used 16 vCPU-minutes."]}}